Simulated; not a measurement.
{"formula": "Sr2TmNbO6", "space_group": "Imm2", "property": "core-level binding energy in X-ray photoemission", "of": {"line": "O 1s"}, "method": {"name": "HSE06 without the valence electrons' spin–orbit coupling, with a core electron taken out of one atom in a supercell of 80 atoms, and the valence electrons relaxed (ΔSCF)", "program": "our DFT code", "known_error": "In our tests without moments, this calculation in HSE06 missed 25 measured lines of B to Ti by 0.45 eV on average, mostly on the low side."}, "notes": ["The hole leaves the supercell charged. Our DFT code adds 0.48 eV for its periodic images, with the electrons' permittivity of 4.2 that it gives in r²SCAN.", "Counted from the valence band's top, an energy tells as much of that top as of the atom's charge, and a spectrum that is counted from the Fermi level would lie higher.", "The 4f electrons of Tm are held in the core, so the line is counted from a valence band's top that leaves out their levels, though those may be the real crystal's highest filled ones.", "The sites of O are numbered as the structure lists them, and a value without a site is the mean over its atoms.", "The energies are the calculation's own, with no measured line to set their scale. In the supercell, our DFT code's search for a lower state of the electrons was off. Satellites, vibrations and surfaces are left out.", "The remaining notes are on the crystal's structure and ground state.", "Tm is calculated as trivalent, with its 4f electrons held in the core, so their moment and levels are left out. Its PAW file is pslibrary's, regenerated with an added f projector that was set by agreement with VASP.", "Tm's empty 4f level may really lie below the conduction band, and narrow the gap.", "The gap in r²SCAN is usually too narrow, unless a real 4f level lies inside it."], "structure": {"cell": {"a": 5.847, "b": 8.267, "c": 5.883}, "sites": [["Sr", "4d", 0, 0.2506, 0], ["Tm", "2a", 0, 0, 0.4759], ["Nb", "2b", 0, 0.5, 0.4731], ["O", "4c", 0.2538, 0, 0.1974], ["O", "4c", 0.2684, 0, 0.7201], ["O", "4d", 0, 0.2611, 0.4546]], "relaxed_in": "r²SCAN", "starting_structure": "a calculated one from the Materials Project"}, "values": {"binding_energy_from_the_valence_band_top_eV": 526.38, "binding_energy_from_the_valence_band_top_by_site_eV": {"O1": 526.51, "O2": 526.23, "O3": 526.41}, "counted_from": "the valence band's top"}, "ground_state": {"method": "r²SCAN", "program": "our DFT code", "energy_above_hull_meV_per_atom": 53, "magnetic_order_without_4f_moments": "none"}, "notes_on_the_results": {"notes": ["The same calculation in plain r²SCAN gives a mean of 527.77 eV. Part of that difference is the core's own, and alike in all of the element's crystals.", "The remaining notes are on the crystal's structure and ground state.", "The crystal's relaxation began in space group Pnn2 with 20 atoms in the primitive cell, and ended within 0.03 Å of the higher symmetry of space group Imm2.", "The crystal lies 53 meV per atom above another structure of this formula, one built by analogy with a form of Sr₂LuNbO₆, in space group P2_1/c."]}, "run_times": {"this_property": ["Our DFT code, HSE06 single point (10 atoms, 32 k-points): 24 s on 16 vCPUs (AMD EPYC).", "Our DFT code, r²SCAN DFPT permittivity and Born charges with their ground state (10 atoms, 4×4×4 k-mesh, 4×4×4 k-mesh for the field's response in a reduced basis, 8×8×8 k-mesh for the sum of the electric susceptibility): 61 s on 16 vCPUs (AMD EPYC).", "pydefect, image-charge correction: 2 s on 4 vCPUs (AMD EPYC).", "Our DFT code, HSE06 ΔSCF core-level binding energy from a ground state and a spin-polarised core-hole run, 3 runs (80 atoms, 4 k-points): 15 to 30 min each on 32 vCPUs (AMD EPYC), summing to 73 min.", "Our DFT code, r²SCAN single point (10 atoms, 32 k-points): 8 s on 4 vCPUs (AMD EPYC).", "Our DFT code, r²SCAN ΔSCF core-level binding energy from a ground state and a spin-polarised core-hole run, 3 runs (80 atoms, 4 k-points): 71 to 79 s each on 16 vCPUs (AMD EPYC), summing to 3.8 min.", "Together these used 40 vCPU-hours."]}}